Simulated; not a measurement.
{"formula": "YFeB2", "space_group": "Pnma", "property": "plasma frequency and Fermi velocity", "method": {"name": "r²SCAN", "program": "The DFT code and BoltzTraP2 26.3.1", "known_error": "In our tests on 28 metals, its plasma frequencies missed the measured ones by 13% in the median and were mostly too high, most of all in the magnets Fe and FeSn, at 1.7 and 2.6 times the measured."}, "notes": ["BoltzTraP2 interpolated the bands from 1224 irreducible k-points. The sums over the Fermi surface are at 300 K, without spin–orbit coupling. The plasma frequency is Drude's, unscreened. All electrons are taken to have one mean free path λ, which isn't calculated. Correlations that make electrons heavier are left out.", "These are the figures of the magnetic order that is given, and can change much with that order.", "The remaining notes are on the crystal's structure and ground state.", "r²SCAN puts the magnetic metals Cr, Fe and Co too low in energy beside many of their compounds, so one that has been made can seem unstable, most of all where that element is among its competing phases.", "r²SCAN can give a metal moments that are too large, or that the real one lacks, and can choose the wrong order."], "caution": "Some of these results are doubtful; see the notes after them.", "structure": {"cell": {"a": 5.865, "b": 5.213, "c": 6.188}, "sites": [["Y", "4c", 0.0065, 0.25, 0.1551], ["Fe", "4c", 0.1791, 0.25, 0.6832], ["B", "8d", 0.1252, 0.5834, 0.4564]], "relaxed_in": "r²SCAN", "starting_structure": "a calculated one, made by putting other elements into a structure from the Materials Project or the Crystallography Open Database and relaxing it with the learned potential PET-OMat"}, "values": {"plasma_frequency_eV": 1.06, "rms_fermi_velocity_1e5_m_per_s": 1.41, "resistivity_times_mean_free_path_1e-16_ohm_m2": 71.1, "lowest_plasma_frequency_eV": 0.88, "highest_plasma_frequency_eV": 1.2, "resistivity_times_mean_free_path_along_best_axis_1e-16_ohm_m2": 52.9, "resistivity_times_mean_free_path_along_worst_axis_1e-16_ohm_m2": 105}, "ground_state": {"method": "r²SCAN", "program": "dft", "energy_above_hull_meV_per_atom": 61, "magnetic_order": "antiferromagnetic"}, "notes_on_the_results": {"notes": ["The plasma frequency is 1.20 eV along a, 1.07 along c and 0.88 along b, with a root mean square of 1.06. On their own k-mesh, these sums have 0.25 states per eV and atom at the Fermi level.", "The resistivity times λ is 52.9 × 10⁻¹⁶ Ω m² along a, 72.5 along c and 105 along b, with a harmonic mean of 71.1.", "In this method it has few carriers, whose number rests on a slight overlap of the bands, so these figures are only rough."]}, "run_times": {"this_property": ["r²SCAN single point with band energies, 8 runs (16 atoms, 490 k-points, spin-polarised): from 36 s (bands at 84 k-points) to 73 s (bands at 612 k-points) on 16 vCPUs (AMD EPYC), summing to 7.9 min.", "BoltzTraP2, band interpolation and Boltzmann transport, 4 runs (16 atoms, 10 bands): from 3 s (84 irreducible k-points) to 11 s (1,224 irreducible k-points) on 4 vCPUs (Intel Xeon), summing to 22 s.", "Together these used 2.1 vCPU-hours."]}}